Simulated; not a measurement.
{"formula": "KTlMnCl4", "space_group": "P2_1/m", "property": "relaxed structure and formation energy", "method": {"name": "r²SCAN+U+rVV10 (U = 1.7 eV on Mn)", "program": "our DFT code", "known_error": "On oxides and halides with a U in our tests, it missed measured formation enthalpies by 0.03 eV per atom and volumes by 2% on average. Its competing phases and elements may have used any of our builds. Put on one zero, their energies agreed within 0.13 meV per atom in nine of ten, but about one magnetic run in fifty ended in another state."}, "notes": ["A learned potential took the relaxation's first steps, and DFT finished it. No distortion of lower symmetry was looked for, except any that an order of spins or orbitals brings, so the crystal may be unstable against one.", "The values with spin–orbit coupling rest on a further run, with no atom moved and the spins started along c. All the others leave it out. In our tests on six compounds, our DFT code and VASP differed by 0.01 eV per atom on average in the coupling's effect on the formation energy.", "The hull is built from a list of measured and predicted phases of these elements, in the same method. Most of those were relaxed by a learned potential and then loosely by DFT, which in a few left the potential's cell as it was.", "The energies of the metals with a U, and of O₂, F₂ and Cl₂, each have a shift that is fitted to measured formation enthalpies.", "A label such as Cl1 counts that element's sites, in the structure's order.", "The formation energy is relative to bcc K, hcp Tl, Mn's fitted energy and Cl₂'s fitted energy.", "Our list of phases has no other structure of this formula, so none was compared.", "Its gap is called direct or indirect in the zone of the magnetic cell, which is twice as large as the crystal's primitive cell and folds its bands.", "In our tests on five chlorides and bromides, the gap in r²SCAN with a U was up to 1.5 eV too narrow.", "With spin–orbit coupling a gap in r²SCAN+U+rVV10 is usually too narrow, so it needn't be nearer the real one than the gap without.", "r²SCAN+U+rVV10 can choose the wrong magnetic order, or give one to a crystal that really has none."], "values": {"formation_energy_eV_per_atom": -1.643, "energy_above_hull_meV_per_atom": 59, "band_gap_eV": 4.43, "gap_is_direct": false, "least_direct_gap_eV": 4.45, "density_g_per_cm3": 3.6, "volume_Å3_per_atom": 29.03, "magnetic_order": "antiferromagnetic", "kind_of_order_is_decided_in_this_method": true, "net_moment_μB_per_formula_unit": 0.0, "formation_energy_with_spin_orbit_eV_per_atom": -1.616, "band_gap_with_spin_orbit_eV": 4.15, "dimensions_of_bonding": 3, "is_polar": false, "nearest_neighbours_Å": {"Mn–Cl": 2.34, "K–Cl": 3.12, "Tl–Cl": 3.17}, "neighbours": {"K": "8 Cl (6 at 3.12 to 3.20 and 2 at 3.73 Å) and 2 Mn at 3.74 and 3.78 Å [1 more Cl at 4.33 Å]", "Tl": "8 Cl at 3.17 to 3.62 Å", "Mn": "4 Cl (1 at 2.34 and 3 at 2.36 Å) [MnCl₄ tetrahedron, angles 98 to 113°]", "Cl1": "1 Mn at 2.34 Å, 1 K at 3.12 Å and 3 Tl (1 at 3.17 and 2 at 3.62 Å)", "Cl2": "1 Mn at 2.36 Å, 3 K (1 at 3.16 and 2 at 3.73 Å) and 1 Tl at 3.19 Å", "Cl3": "1 Mn at 2.36 Å, 2 K at 3.15 and 3.20 Å and 2 Tl at 3.27 and 3.30 Å"}, "shortest_distances_of_other_pairs_Å": {"Tl–Mn": 3.9}, "lowest_mixture_of_other_formulas": [{"formula": "KMnCl3", "space_group": "Pnma", "share_of_atoms": 0.714, "formation_energy_eV_per_atom": -1.919, "structure_is_from": "the Materials Project"}, {"formula": "TlCl", "space_group": "Pm-3m", "share_of_atoms": 0.286, "formation_energy_eV_per_atom": -1.158, "structure_is_from": "the Materials Project"}], "energy_above_that_mixture_meV_per_atom": 59}, "structure": {"cell": {"a": 7.142, "b": 6.953, "c": 8.633, "beta": 108.6}, "sites": [["K", "2e", 0.2216, 0.25, 0.0572], ["Tl", "2e", 0.2672, 0.25, 0.5656], ["Mn", "2e", 0.7739, 0.25, 0.2013], ["Cl", "2e", 0.5827, 0.25, 0.3772], ["Cl", "2e", 0.5838, 0.25, 0.9225], ["Cl", "4f", -0.0026, 0.4937, 0.7452]], "relaxed_in": "r²SCAN+U+rVV10 (U = 1.7 eV on Mn)", "before_relaxation": {"source": "a calculated one from the Alexandria database", "space_group": "P2_1/m", "cell": {"a": 7.338, "b": 7.236, "c": 8.82, "beta": 108.28}, "sites": [["K", "2e", 0.2168, 0.25, 0.0554], ["Tl", "2e", 0.2703, 0.25, 0.5696], ["Mn", "2e", 0.7665, 0.25, 0.1981], ["Cl", "2e", 0.5746, 0.25, 0.3659], ["Cl", "2e", 0.5815, 0.25, 0.9276], ["Cl", "4f", 0.0155, 0.5012, 0.7479]]}}, "notes_on_the_results": {"notes": ["The lowest orders that were compared lie within 1 meV per magnetic atom of each other, so in this method the crystal would order only below about 10 K, if at all, unless other pairs of spins couple more strongly.", "Through its 8 Cl, Tl shares edges with 4 Tl and 3 Mn, and corners with 2 Tl and 2 Mn. Through its 4 Cl, Mn shares edges with 3 Tl, and corners with 2 Tl. That count leaves out K.", "Occupations of the d shells' natural orbitals, out of 1 for each spin, with U = 1.7 eV on Mn: Mn, majority 1.00 × 2, 0.99 × 3 and minority 0.08 × 2, 0.07, 0.04 × 2."]}, "run_times": {"relaxation_and_ground_state": ["The learned potential PET-OMat, first guess at the structure, which DFT may not use (14 atoms): 10 s on 4 vCPUs (Intel Xeon).", "Our DFT code, r²SCAN+U+rVV10 single point, 6 runs (14 atoms, spin-polarised): from 8 s (24 k-points, light settings) to 11 s (3×3×3 k-mesh, light settings) on 4 vCPUs (AMD EPYC), summing to 55 s.", "Our DFT code, r²SCAN+U+rVV10 single point, 8 runs (28 atoms, 12 k-points, spin-polarised, light settings): 8 to 18 s each on 16 vCPUs (Intel Xeon), summing to 1.9 min.", "Our DFT code, r²SCAN+U+rVV10 relaxation, 4 runs (spin-polarised): from 11 s (14 atoms, 96 k-points, 2 steps) to 40 s (28 atoms, 48 k-points, 2 steps) on 16 vCPUs, summing to 1.8 min.", "Our DFT code, r²SCAN+U+rVV10 single point with band energies, 3 runs (28 atoms, spin-polarised): from 27 s (12 k-points, bands at 13 k-points) to 91 s (48 k-points, bands at 78 k-points) on 16 vCPUs (Intel Xeon), summing to 2.8 min.", "Our DFT code, r²SCAN+U+rVV10+SOC single point with band energies, 2 runs (28 atoms, 12 k-points): 64 s (bands at 13 k-points) and 2.0 min (with a search for the band edges over many further k-points) on 16 vCPUs (Intel Xeon).", "Together these used 2.6 vCPU-hours."]}}